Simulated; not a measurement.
{"formula": "Fe3NiIr4", "space_group": "I4/mmm", "property": "Bader charges", "method": {"name": "r²SCAN, with Bader's analysis of the density", "program": "our DFT code", "known_error": "In our tests on over 100 crystals, our DFT code's and VASP's mean charges of an element differed by 0.01 e in the median, and by about 0.3 e at most, in perchlorates, where our DFT code's match a calculation with all the electrons."}, "notes": ["Sites are numbered by element in the order of the structure's list, and are given only where an element's atoms differ by 0.05 e or more.", "A Bader charge is not an oxidation state: in a salt it's usually smaller, and in an alloy it also counts how the atoms share the space.", "Our own script averages the atoms' charges, and gives any maximum of the density on a bond between two like atoms of a non-metal or metalloid to those atoms.", "Electrons between the atoms, as in an electride, count as an atom's unless the density has a maximum there.", "The values leave out spin–orbit coupling.", "The remaining notes are on the crystal's structure and ground state.", "r²SCAN puts the magnetic metals Cr, Fe and Co too low in energy beside many of their compounds, so one that has been made can seem unstable, most of all where that element is among its competing phases.", "r²SCAN can give a metal moments that are too large, or that the real one lacks, and can choose the wrong order."], "structure": {"cell": {"a": 3.908, "c": 13.736}, "sites": [["Fe", "2a", 0, 0, 0], ["Fe", "4e", 0, 0, 0.2503], ["Ni", "2b", 0, 0, 0.5], ["Ir", "8g", 0, 0.5, 0.1248]], "relaxed_in": "r²SCAN", "starting_structure": "a calculated one from the Alexandria database"}, "values": {"mean_charges_e": {"Fe": 0.79, "Ni": 0.28, "Ir": -0.67}, "charges_of_unlike_sites_e": {"Fe1": 0.84, "Fe2": 0.77}, "mean_basin_volumes_Å3": {"Fe": 9.3, "Ni": 9.9, "Ir": 16.8}}, "ground_state": {"method": "r²SCAN", "program": "our DFT code", "energy_above_hull_meV_per_atom": 28, "magnetic_order": "antiferromagnetic"}, "run_times": {"this_property": ["Our DFT code, r²SCAN single point with Bader charges (16 atoms, 480 k-points, spin-polarised): 1.8 min on 16 vCPUs (Intel Xeon)."]}}